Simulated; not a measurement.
{"formula": "YMgCrS4", "space_group": "Imma", "property": "band gap and magnetic moments under pressure", "method": {"name": "r²SCAN, from cells of slightly less and more volume with the shape and atoms relaxed, at 0 K", "program": "dft", "known_error": "In our tests of r²SCAN on nine mostly stiff crystals without moments, the gap's dE/d ln V was on average 1.0 eV from the measured one and its dE/dP 7 meV per GPa, though a soft crystal's error per GPa can be many times that, and those tests say nothing of a magnet's slopes."}, "notes": ["The remaining notes are on the crystal's structure and ground state.", "r²SCAN can choose the wrong magnetic order, or give one to a crystal that really has none."], "caution": "Some of these results are doubtful; see the notes after them.", "structure": {"cell": {"a": 7.458, "b": 7.632, "c": 10.681}, "sites": [["Y", "4a", 0, 0, 0], ["Mg", "4e", 0, 0.25, 0.623], ["Cr", "4c", 0.25, 0.25, 0.25], ["S", "8h", 0, 0.0321, 0.2538], ["S", "8i", 0.2499, 0.25, 0.0209]], "relaxed_in": "r²SCAN", "starting_structure": "a calculated one from the Materials Project"}, "values": {"gap_slope_with_pressure_meV_per_GPa": 2.8, "gap_slope_with_log_volume_eV": -0.2, "least_direct_gap_slope_with_log_volume_eV": -0.86, "log_moment_slope_with_log_volume": 0.35, "hydrostatic_bulk_modulus_GPa": 71.7}, "ground_state": {"method": "r²SCAN", "program": "dft", "energy_above_hull_meV_per_atom": 74, "band_gap_eV": 1.62, "magnetic_order": "antiferromagnetic"}, "notes_on_the_results": {"notes": ["With 2% less and more volume (steps of 0.02 in ln V), and the shape and atoms relaxed, in the same magnetic order, the pressure changes by +1.49 and −1.37 GPa, which is a bulk modulus of 71.7 GPa. Each 1% of volume changes a by 0.35%, b by 0.31% and c by 0.33%.", "The r²SCAN gap changes by +4 meV when squeezed and by −4 meV when stretched, so dE/d ln V is −0.20 eV and dE/dP is 2.8 meV per GPa.", "The least direct gap changes by +17 meV when squeezed and by −18 meV when stretched, so its dE/d ln V is −0.86 eV and its dE/dP is 12.0 meV per GPa.", "The integral of the spin density's size, which is 0.51 μB per atom, changes by −0.69% when squeezed and by +0.71% when stretched, so d ln m/d ln V is 0.35.", "A slope of under 1 eV in the volume is within the method's error, so even its sign is unsure.", "The remaining notes are on the crystal's structure and ground state.", "Without a U, the gap in r²SCAN of a compound with moments on an open d shell can be several times too narrow."]}, "run_times": {"this_property": ["r²SCAN relaxation in a fixed cell, 8 runs (28 atoms, 72 k-points, spin-polarised): from 34 s (3 steps) to 1.8 min (4 steps) on 16 vCPUs, summing to 9.0 min.", "r²SCAN single point with band energies, 3 runs (28 atoms, 72 k-points, bands at 37 k-points, spin-polarised): 55 to 68 s each on 16 vCPUs (Intel Xeon), summing to 3.1 min.", "Together these used 3.2 vCPU-hours."]}}